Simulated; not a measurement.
{"formula": "BaHgS2", "space_group": "Pmc2_1", "property": "relaxed structure and ground state", "method": {"name": "vdW-DF2", "program": "VASP 6.6.1", "in_general": "The crystal is relaxed with density functional theory in VASP, a plane-wave PAW code, using vdW-DF2, a nonlocal van der Waals functional, with spin. DFT starts from a learned potential's guess (PET-MAD or PET-OMat) where that lies near the starting structure, and from the starting structure too where the guess goes far. A few collinear magnetic orders are tried wherever a moment survives, and the relaxation keeps the starting symmetry unless such an order lowers it. All this is at 0 K, for perfectly ordered crystals, without zero-point energy, spin–orbit coupling or a Hubbard U. VASP gives the energies, forces and stresses, and our own optimiser moves the atoms and the cell, with the stress corrected for the finite cutoff."}, "values": {"volume_Å3_per_atom": 30.94, "density_g_per_cm3": 5.39, "formation_energy_eV_per_atom": -1.245, "band_gap_eV": 1.03, "least_direct_gap_eV": 1.07, "magnetic_order": "none"}, "structure": {"cell": {"a": 4.353, "b": 14.956, "c": 7.604}, "sites": [["Ba", "2a", 0, 0.1022, 0], ["Ba", "2a", 0, 0.3902, 0.3297], ["Hg", "2b", 0.5, 0.1435, 0.5003], ["Hg", "2b", 0.5, 0.3538, 0.8456], ["S", "2a", 0, 0.2257, 0.6216], ["S", "2b", 0.5, 0.0157, 0.276], ["S", "2b", 0.5, 0.2625, 0.112], ["S", "2b", 0.5, 0.4695, 0.6188]], "relaxed_in": "vdW-DF2", "starting_structure": "a measured one from the Crystallography Open Database", "before_relaxation": {"space_group": "Pmc2_1", "cell": {"a": 4.217, "b": 14.409, "c": 7.335}, "sites": [["Ba", "2a", 0, 0.102, 0], ["Ba", "2a", 0, 0.391, 0.3233], ["Hg", "2b", 0.5, 0.1409, 0.5019], ["Hg", "2b", 0.5, 0.351, 0.8359], ["S", "2a", 0, 0.222, 0.6129], ["S", "2b", 0.5, 0.0164, 0.2757], ["S", "2b", 0.5, 0.2628, 0.1047], ["S", "2b", 0.5, 0.4682, 0.6138]]}}, "measured": ["Measured at an unlisted temperature: a = 4.217 Å, b = 14.409 Å and c = 7.335 Å (Wu et al., Inorganic Chemistry, 2015; COD 4342638). The relaxed volume is 11.1% larger. In the measured cell, the relaxed fractional coordinates put every atom within 0.07 Å of its measured place."], "notes_on_the_results": {"notes": ["Relaxed BaHgS₂: space group Pmc2_1, 16 atoms in the primitive cell, 30.94 Å³ per atom, 5.39 g/cm³", "Neighbours: Ba1 has 7 S at 3.28 to 3.42 Å. Ba2 has 7 S (3 at 3.31, 2 at 3.34 and 2 at 3.42 Å). Hg1 has 4 S (1 at 2.56, 2 at 2.66 and 1 at 3.17 Å) [HgS₄, with angles of 83, 97, 110 and 125°; 1 more S at 3.45 Å]. Hg2 has 2 S at 2.44 Å (169° apart) [3 more S at 3.36 Å]. S1 has 2 Hg at 2.66 Å (110° apart) and 2 Ba at 3.31 and 3.42 Å. S2 has 2 Hg at 2.56 and 3.17 Å and 4 Ba (2 at 3.28 and 2 at 3.29 Å). S3 and S4 have 1 Hg at 2.44 Å and 4 Ba at 3.31 to 3.42 Å.", "Formation energy: −1.245 eV per atom, from bcc Ba (space group Im-3m), fcc Hg (space group Fm-3m, not its usual form) and orthorhombic S₈ (space group Fddd).", "Magnetism: no moments survive from a start with parallel spins.", "Band gap (vdW-DF2): 1.03 eV, indirect, from a point near k = (0.05, 0, 0) to the zone-boundary point k = (0, 0.5, 0). At their nearest, the two edges' k-points lie 0.22 Å⁻¹ apart. The least direct gap is 1.07 eV, at the zone-boundary point k = (0, 0.5, 0). Here k is in the reciprocal axes of the conventional cell."]}, "run_times": {"this_calculation": ["VASP, vdW-DF2 single point, 2 runs (16 atoms): 66 s (12 k-points, spin-polarised, light settings) and 94 s (40 k-points) on 32 vCPUs.", "The learned potential PET-OMat, finite-difference Hessian to precondition DFT's relaxation (16 atoms): 7 s on 4 vCPUs (AMD EPYC).", "VASP, vdW-DF2 relaxation (16 atoms, 12 k-points, 4 steps): 4.3 min on 32 vCPUs (Intel Xeon).", "VASP, vdW-DF2 single point with band energies (16 atoms, 24 k-points, bands at 59 k-points): 2.3 min on 32 vCPUs (AMD EPYC).", "Together these used 4.9 vCPU-hours."]}}